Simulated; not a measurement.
{"formula": "NH4VO(PO4)·H2O", "space_group": "P2_1", "property": "electric field gradients and quadrupole couplings", "method": {"name": "r²SCAN+U+rVV10 (U = 1 eV on V)", "program": "dft", "known_error": "In our tests on 74 crystals, none a known magnet or with a U, 83 quadrupole couplings lay typically 10% from the measured ones, but small ones can be far off, and in four salts with nearly degenerate d orbitals Fe's Mössbauer splittings were mostly 1.6 to 3 times too large."}, "notes": ["The gradients are for atoms at rest. Vzz is the tensor's principal value of largest size. A coupling is the size of eQVzz/h, for the isotope's tabulated quadrupole moment Q (Stone, IAEA, INDC(NDS)-0833, 2021). A site's number counts its element's sites in the structure's order.", "The gradients are those of the magnetic state, whose order, uneven filling of the orbitals or slight distortion can give a site a gradient or an asymmetry that the structure's symmetry forbids. Where it makes a site's atoms differ, the largest is given. An NQR line leaves out the hyperfine field of that order, which would split it.", "Our tests had no ²H, and no ¹⁴N in a molecule. Where water or a CH₃, NH₃ or NH₄ group turns, a measured coupling is an average, and can be far smaller.", "The remaining notes are on the crystal's structure and ground state.", "r²SCAN+U+rVV10 can choose the wrong magnetic order, or give one to a crystal that really has none.", "A U can give moments to a compound with one d electron that really has none, as it does the metal SrVO₃, and VO₂, whose ions really pair."], "caution": "Some of these results are doubtful; see the notes after them.", "structure": {"cell": {"a": 7.666, "b": 4.715, "c": 8.42, "beta": 117.31}, "sites": [["N", "2a", 0.1391, 0, -0.1332], ["H", "2a", 0.0676, 0.0411, 0.419], ["H", "2a", 0.0128, 0.9752, 0.7514], ["H", "2a", 0.1316, 0.18, -0.0665], ["H", "2a", 0.1573, 0.8212, -0.0542], ["H", "2a", 0.243, 0.9339, 0.3807], ["H", "2a", 0.2566, 0.0206, 0.8392], ["V", "2a", 0.3534, 0.4099, 0.5885], ["P", "2a", 0.3867, 0.4648, 0.2198], ["O", "2a", 0.1915, 0.5098, 0.0603], ["O", "2a", 0.1812, 0.1007, 0.4019], ["O", "2a", 0.155, 0.5457, 0.5769], ["O", "2a", 0.3923, 0.5987, 0.396], ["O", "2a", 0.4371, 0.1483, 0.2463], ["O", "2a", 0.4418, 0.133, 0.7852]], "relaxed_in": "r²SCAN+U+rVV10 (U = 1 eV on V)", "starting_structure": "a measured one from the Crystallography Open Database"}, "values": {"sites": {"N": {"Vzz_1e21_V_per_m2": 1.47, "asymmetry": 0.39, "isotope": "14N", "quadrupole_coupling_size_MHz": 0.725, "highest_NQR_line_MHz": 0.615}, "H1": {"Vzz_1e21_V_per_m2": 3.2, "asymmetry": 0.13, "isotope": "2H", "quadrupole_coupling_size_MHz": 0.221, "highest_NQR_line_MHz": 0.174}, "H2": {"Vzz_1e21_V_per_m2": 3.47, "asymmetry": 0.02, "isotope": "2H", "quadrupole_coupling_size_MHz": 0.24, "highest_NQR_line_MHz": 0.181}, "H3": {"Vzz_1e21_V_per_m2": 2.66, "asymmetry": 0.04, "isotope": "2H", "quadrupole_coupling_size_MHz": 0.184, "highest_NQR_line_MHz": 0.14}, "H4": {"Vzz_1e21_V_per_m2": 2.37, "asymmetry": 0.03, "isotope": "2H", "quadrupole_coupling_size_MHz": 0.164, "highest_NQR_line_MHz": 0.124}, "H5": {"Vzz_1e21_V_per_m2": 3.63, "asymmetry": 0.12, "isotope": "2H", "quadrupole_coupling_size_MHz": 0.251, "highest_NQR_line_MHz": 0.196}, "H6": {"Vzz_1e21_V_per_m2": 2.7, "asymmetry": 0.01, "isotope": "2H", "quadrupole_coupling_size_MHz": 0.187, "highest_NQR_line_MHz": 0.141}, "V": {"Vzz_1e21_V_per_m2": 6.49, "asymmetry": 0.34, "Vzz_axis": "towards a neighbouring O", "isotope": "51V", "quadrupole_coupling_size_MHz": 8.16, "highest_NQR_line_MHz": 1.73}, "P": {"Vzz_1e21_V_per_m2": -4.05, "asymmetry": 0.81}, "O1": {"Vzz_1e21_V_per_m2": 7.61, "asymmetry": 0.07, "isotope": "17O", "quadrupole_coupling_size_MHz": 4.71, "highest_NQR_line_MHz": 1.41}, "O2": {"Vzz_1e21_V_per_m2": -13.7, "asymmetry": 0.66, "isotope": "17O", "quadrupole_coupling_size_MHz": 8.49, "highest_NQR_line_MHz": 2.38}, "O3": {"Vzz_1e21_V_per_m2": -1.27, "asymmetry": 0.13, "isotope": "17O", "quadrupole_coupling_size_MHz": 0.785, "highest_NQR_line_MHz": 0.235}, "O4": {"Vzz_1e21_V_per_m2": 7.92, "asymmetry": 0.53, "isotope": "17O", "quadrupole_coupling_size_MHz": 4.9, "highest_NQR_line_MHz": 1.4}, "O5": {"Vzz_1e21_V_per_m2": 9.5, "asymmetry": 0.14, "isotope": "17O", "quadrupole_coupling_size_MHz": 5.88, "highest_NQR_line_MHz": 1.76}, "O6": {"Vzz_1e21_V_per_m2": 8.15, "asymmetry": 0.85, "isotope": "17O", "quadrupole_coupling_size_MHz": 5.04, "highest_NQR_line_MHz": 1.37}}}, "ground_state": {"method": "r²SCAN+U+rVV10", "program": "dft", "energy_above_hull_meV_per_atom": 19, "magnetic_order": "ferromagnetic", "kind_of_order_is_decided_in_this_method": false}, "notes_on_the_results": {"notes": ["By Löwdin's projections, V's d orbitals hold 3.22 electrons, and dxy + dx²−y² − (dxz + dyz)/2 − dz² is +0.31, with z along the axis of Vzz. These counts move charge from anions to cations, so they compare only between sites with like neighbours, and to about 0.03 electron. A positive imbalance makes Vzz more positive, but uneven p orbitals, which aren't counted, often outweigh it.", "Where the asymmetry is near 1, Vzz's sign and axis say little.", "The remaining notes are on the crystal's structure and ground state.", "The crystal's relaxation moved far from the starting structure.", "Its cell's a ends 13% longer than in the measured structure from which it began, which is beyond the usual error.", "The magnetic order is undecided, since the lowest states are too close to rank with confidence.", "The electrons with a U may settle in several states, and this is the lowest that a search found in this cell."]}, "run_times": {"this_property": ["r²SCAN+U+rVV10 single point with electric field gradients (30 atoms, 144 k-points, spin-polarised): 40 s on 16 vCPUs (AMD EPYC).", "r²SCAN+U+rVV10 single point (30 atoms, 144 k-points, spin-polarised): 56 s on 16 vCPUs (AMD EPYC).", "Together these used 26 vCPU-minutes."]}}